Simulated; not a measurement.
{"material": "amorphous Ta₆₀Ba₄₀ oxide", "family": "optical oxide films and glasses", "design": {"base": "Ta", "second": "Ba", "second_percent": 40, "third": null, "third_percent": 0, "fourth": null, "fourth_percent": 0}, "nominal_atomic_percent": {"Ba": 13.79, "O": 65.52, "Ta": 20.69}, "method": "One cell of this glass, which learned potentials quenched from the melt and DFT then relaxed. One cell's values scatter about the glass's. Springs kept the hot anions from pairing. So fast a quench leaves more disorder than a real glass has, and the composition may really crystallise or unmix. VASP then calculated the cells in r²SCAN+rVV10 at one k-point, without spin. A cell counts as relaxed if no force is over 0.15 eV/Å. A learned potential proposes how the ions follow a strain or a field, and directions in which it slides are pinned. That can leave one cell's modulus a fifth too high. The moduli are Voigt's averages, an upper bound. Neighbours are counted within 1.32 times the cation's usual distance to its three nearest anions, and their means are over the cations. The mean bond length averages each kind of bond's median. The formation energy is from the elements' crystals and molecules, whose runs had their own cutoff and k-meshes, with no correction. The electrons' responses are plain r²SCAN's. The spectrum is of independent electrons on a finer mesh, with the empty bands raised by HSE06's shift. Tauc's line is fitted where α is 30,000 to 200,000 per cm, and no gap is given where it ends well below the cells' lowest transitions. The index is at 633 nm, from ε∞ in a finite field, with that spectrum's dispersion.", "check_against_measurements": {"summary": "Against measurements on dense films and bulk glasses of oxides and oxynitrides, this method's mean error, and its root-mean-square error in a change, were: density 1% low and 5% (45 cases); Young's modulus 18% low and 21% (29 cases); index 1% high and 3% (34 cases); dielectric constant κ 3% low and 37% (76 cases); Tauc gap 13% low and 23% (31 cases, and 1 with no value). Over amorphous materials of all sorts, they were 1% high and 2% for 50 bond lengths, and 1% high and 13% for 53 coordination numbers. No formation energy or thermal conductivity was compared.", "properties": {"density": {"bar": "met", "least_change_taken_as_resolved": "12%"}, "Young's modulus": {"bar": "missed, with an error in a change of 21% (23% among films), against a bar of 11% and 64% for predicting no change", "least_change_taken_as_resolved": "26%"}, "refractive index": {"bar": "missed, with an error in a change of 4.1% among films, against a bar of 3.5% and 19% for predicting no change", "least_change_taken_as_resolved": "7%"}, "dielectric constant κ": {"bar": "missed, with an error in a change of 37% (45% among films), against a bar of 15% and 90% for predicting no change", "least_change_taken_as_resolved": "57%"}, "Tauc gap": {"bar": "missed, with an error in a change of 23%, against a bar of 9% and 39% for predicting no change", "least_change_taken_as_resolved": "26%"}, "mean bond length": {"bar": "missed, with an error in a change of 2.7% among films, against a bar of 2% and 22% for predicting no change", "least_change_taken_as_resolved": "4%"}, "mean coordination number": {"bar": "missed, with an error in a change of 13% (15% among films), against a bar of 10% and 69% for predicting no change", "least_change_taken_as_resolved": "17%"}}}, "atoms_in_the_cell": {"Ba": 13, "O": 63, "Ta": 20}, "density_g_per_cm3": 6.432, "youngs_modulus_gpa": 49.058, "mean_coordination": 6.424, "mean_bond_length_angstrom": 2.366, "formation_energy_ev_per_atom": -3.174, "bulk_modulus_gpa": 46.723, "shear_modulus_gpa": 18.512, "failures": [], "structure_from_the_learned_potential": {"cubic_cell_side_angstrom": 11.913, "positions_angstrom": {"Ba": [[3.572, 5.51, 3.983], [2.373, 5.776, 11.174], [7.7, 7.386, 1.605], [3.153, 9.634, 1.153], [5.425, 11.062, 8.033], [6.26, 0.111, 0.723], [4.2, 3.164, 7.201], [9.844, 0.649, 9.728], [8.541, 4.075, 3.383], [9.714, 6.447, 10.352], [11.446, 3.473, 7.108], [11.61, 1.222, 1.58], [8.879, 7.627, 5.99]], "O": [[8.144, 0.045, 6.788], [11.888, 6.079, 0.253], [3.91, 2.835, 4.687], [4.832, 2.132, 11.82], [7.188, 8.607, 3.999], [8.839, 4.964, 0.654], [8.764, 5.625, 7.706], [4.923, 2.162, 2.39], [1.75, 1.905, 6.482], [11.011, 3.48, 2.748], [3.978, 9.308, 3.569], [0.635, 0.592, 4.309], [1.122, 4.062, 9.288], [6.071, 11.725, 3.382], [0.335, 8.605, 10.016], [5.512, 1.544, 8.866], [1.573, 9.728, 4.97], [10.315, 6.197, 2.771], [11.314, 11.174, 11.687], [3.816, 9.036, 7.434], [6.954, 2.243, 4.262], [5.983, 9.592, 1.711], [11.362, 0.612, 6.876], [6.408, 7.583, 6.866], [7.29, 1.977, 10.704], [5.741, 1.122, 6.088], [3.624, 3.343, 9.869], [10.146, 8.231, 0.608], [3.726, 4.112, 1.184], [0.811, 8.596, 0.742], [7.331, 2.736, 1.425], [9.324, 1.6, 5.162], [4.278, 7.454, 0.038], [1.742, 2.324, 11.761], [8.826, 4.053, 9.934], [2.03, 2.225, 2.592], [10.045, 10.116, 7.03], [4.288, 5.514, 6.547], [5.367, 9.768, 10.431], [3.416, 0.422, 4.302], [3.638, 7.69, 5.462], [8.86, 2.492, 7.675], [0.348, 1.494, 9.113], [0.598, 10.594, 8.232], [10.836, 7.587, 7.84], [2.746, 0.99, 8.875], [2.768, 11.255, 6.723], [6.173, 4.255, 8.963], [4.602, 7.023, 9.121], [3.49, 0.232, 1.008], [1.225, 3.768, 4.638], [0.976, 10.9, 2.245], [6.998, 3.624, 6.485], [10.372, 10.923, 4.364], [1.04, 6.137, 2.863], [10.63, 5.021, 5.165], [9.941, 9.622, 9.908], [5.212, 10.283, 5.508], [6.268, 4.341, 11.572], [9.823, 2.163, 11.877], [11.547, 8.662, 3.174], [7.168, 7.438, 10.969], [6.1, 5.142, 2.558]], "Ta": [[5.588, 2.812, 10.165], [11.605, 7.129, 1.751], [2.025, 1.778, 4.528], [11.116, 9.261, 8.471], [5.432, 7.934, 10.59], [5.836, 9.802, 3.579], [1.453, 0.283, 7.646], [11.373, 9.355, 11.534], [8.416, 3.352, 11.761], [0.26, 10.302, 3.775], [3.435, 9.605, 5.6], [11.774, 4.789, 3.736], [7.915, 4.116, 8.197], [9.932, 11.79, 5.978], [5.644, 3.827, 1.358], [1.842, 2.48, 9.866], [5.148, 1.366, 4.224], [3.224, 2.021, 1.137], [4.668, 7.223, 7.159], [7.606, 1.845, 6.061]]}}, "structure_relaxed_by_dft": {"cubic_cell_side_angstrom": 11.83, "positions_angstrom": {"Ba": [[3.527, 5.476, 3.929], [2.336, 5.813, 10.979], [7.637, 7.319, 1.587], [3.131, 9.576, 1.103], [5.332, 10.991, 8.003], [6.256, 0.092, 0.69], [4.141, 3.143, 7.154], [9.729, 0.66, 9.648], [8.426, 4.09, 3.467], [9.639, 6.427, 10.252], [11.371, 3.458, 7.064], [11.51, 1.226, 1.588], [8.894, 7.573, 5.882]], "O": [[8.093, 0.01, 6.77], [11.77, 6.022, 0.199], [3.85, 2.802, 4.656], [4.831, 2.139, 11.744], [7.147, 8.499, 3.974], [8.801, 4.979, 0.641], [8.735, 5.655, 7.659], [4.9, 2.156, 2.379], [1.73, 1.91, 6.449], [10.859, 3.421, 2.8], [3.927, 9.246, 3.529], [0.594, 0.557, 4.297], [1.142, 4.063, 9.171], [6.043, 11.629, 3.341], [0.408, 8.546, 9.963], [5.583, 1.599, 8.737], [1.512, 9.627, 4.965], [10.227, 6.144, 2.765], [11.144, 11.119, 11.602], [3.722, 8.965, 7.392], [6.895, 2.206, 4.245], [5.946, 9.503, 1.687], [11.288, 0.581, 6.855], [6.377, 7.584, 6.899], [7.267, 1.944, 10.662], [5.679, 1.099, 6.056], [3.627, 3.333, 9.813], [10.046, 8.183, 0.611], [3.694, 4.099, 1.182], [0.793, 8.522, 0.746], [7.314, 2.738, 1.447], [9.248, 1.57, 5.138], [4.3, 7.362, 0.086], [1.719, 2.293, 11.685], [8.771, 4.019, 9.85], [1.986, 2.222, 2.574], [10.021, 9.992, 6.978], [4.252, 5.467, 6.514], [5.275, 9.717, 10.396], [3.37, 0.389, 4.254], [3.644, 7.632, 5.412], [8.774, 2.471, 7.639], [0.347, 1.474, 9.063], [0.669, 10.474, 8.162], [10.927, 7.453, 7.725], [2.758, 0.987, 8.836], [2.782, 11.209, 6.663], [6.127, 4.307, 8.896], [4.468, 6.969, 9.095], [3.5, 0.235, 0.998], [1.185, 3.751, 4.628], [0.947, 10.795, 2.199], [6.978, 3.645, 6.402], [10.232, 10.81, 4.295], [1.032, 6.071, 2.816], [10.506, 5.016, 5.174], [9.894, 9.44, 9.819], [5.187, 10.215, 5.465], [6.273, 4.321, 11.479], [9.817, 2.174, 11.769], [11.424, 8.57, 3.169], [7.146, 7.4, 10.844], [6.055, 5.13, 2.561]], "Ta": [[5.582, 2.83, 10.088], [11.531, 7.069, 1.718], [1.994, 1.771, 4.497], [11.126, 9.125, 8.385], [5.392, 7.877, 10.519], [5.798, 9.709, 3.56], [1.441, 0.286, 7.602], [11.262, 9.298, 11.442], [8.394, 3.35, 11.695], [0.227, 10.222, 3.743], [3.389, 9.552, 5.543], [11.637, 4.771, 3.725], [7.856, 4.146, 8.118], [9.862, 11.678, 5.931], [5.615, 3.808, 1.351], [1.838, 2.476, 9.799], [5.107, 1.332, 4.191], [3.207, 2.025, 1.134], [4.63, 7.183, 7.125], [7.54, 1.816, 6.06]]}}, "run_times": ["melt and quench on the learned potential PET-MAD-S 1.6 (with VASP's single points, to correct its pressure), 6 runs (96 to 98 atoms): 9,289 to 18,858 s each on 4 vCPUs (AMD EPYC, Intel Xeon).", "r²SCAN+rVV10 relaxation in VASP, 6 runs (96 to 98 atoms): 705 to 4,515 s each on 16 vCPUs (AMD EPYC).", "r²SCAN response to a field in VASP, 4 runs (96 to 98 atoms): 1,177 to 3,070 s each on 16 vCPUs (AMD EPYC, Intel Xeon).", "r²SCAN+rVV10 force constants in VASP, 4 runs (96 to 98 atoms): 784 to 995 s each on 16 vCPUs (AMD EPYC, Intel Xeon).", "r²SCAN+rVV10 elastic constants in VASP, 6 runs (96 to 98 atoms): 1,180 to 2,281 s each on 16 vCPUs (AMD EPYC, Intel Xeon).", "HSE06 levels in VASP, 4 runs (96 to 98 atoms): 273 to 617 s each on 16 vCPUs (AMD EPYC, Intel Xeon).", "r²SCAN optical spectrum in VASP, 4 runs (96 to 98 atoms): 810 to 1,081 s each on 16 vCPUs (AMD EPYC)."]}